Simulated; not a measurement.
{"formula": "Ba2SrGeO", "space_group": "P4/mmm", "property": "band gap", "method": {"name": "HSE06, without phonons or spin–orbit coupling", "program": "dft", "known_error": "In our tests HSE06 closed several narrow gaps, of up to 0.3 eV, and an optical one of 0.75 eV. A zero can also be false where the real crystal has a lower symmetry."}, "notes": ["The calculation keeps the crystal's symmetry, so it could miss a gap that needs orbitals or charges to order, or atoms to pair."], "caution": "The crystal's structure or ground state is in some doubt; see the notes after the results.", "values": {"band_gap_eV": 0.0}, "structure": {"cell": {"a": 5.318, "c": 5.107}, "sites": [["Ba", "2e", 0, 0.5, 0.5], ["Sr", "1a", 0, 0, 0], ["Ge", "1c", 0.5, 0.5, 0], ["O", "1b", 0, 0, 0.5]], "relaxed_in": "r²SCAN+rVV10", "starting_structure": "a calculated one from the Alexandria database"}, "ground_state": {"method": "r²SCAN+rVV10", "program": "dft", "energy_above_hull_meV_per_atom": 78, "band_gap_eV": 0.0, "magnetic_order": "none"}, "notes_on_the_results": {"notes": ["The bands touch, cross or nearly do, so any gap is under 0.05 eV.", "The band edges aren't followed once the gap has closed, so how far the bands overlap or have crossed is unknown.", "The remaining notes are on the crystal's structure and ground state.", "The ground state's bands, in r²SCAN+rVV10, touch or overlap only slightly, and that functional can close a real gap."]}, "run_times": {"this_property": ["HSE06 single point with band energies, 2 runs (5 atoms, 108 k-points): 12 s (bands at 7 k-points) and 18 s (bands at 2 k-points) on 16 vCPUs."]}}